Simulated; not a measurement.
{"formula": "ThPd6Pb", "space_group": "P4/mmm", "property": "relaxed structure and formation energy", "method": {"name": "r²SCAN", "program": "our DFT code", "known_error": "On alloys and other crystals with few anions or none in our tests, it missed measured formation enthalpies by 0.05 eV per atom and volumes by 1.5% on average. Its competing phases and elements may have used any of our builds. Put on one zero, their energies agreed within 0.13 meV per atom in nine of ten, but about one magnetic run in fifty ended in another state."}, "notes": ["A learned potential took the relaxation's first steps, and DFT finished it. No distortion of lower symmetry was looked for, except any that an order of spins or orbitals brings, so the crystal may be unstable against one.", "The values with spin–orbit coupling rest on a further run, with no atom moved. All the others leave it out. In our tests on ThN and ThTe, the coupling raised the formation energy by 0.01 eV per atom in our DFT code, but by 0.06 and 0.03 in VASP.", "The hull is built from a list of measured and predicted phases of these elements, in the same method. Most of those were relaxed by a learned potential and then loosely by DFT, which in a few left the potential's cell as it was.", "In our tests the cohesive energies of 22 transition metals missed by 0.4 eV per atom on average, and a compound carries its elements' errors in proportion.", "In our tests the cohesive energies of Th to Cm missed by up to 1 eV per atom.", "Without spin–orbit coupling, which lowers free atoms of Tl, Pb, Bi and Po, the cohesive energy is too high.", "The states at the Fermi level are averaged over about 0.1 eV.", "A label such as Pd1 counts that element's sites, in the structure's order.", "The formation energy is relative to fcc Th, fcc Pd (ferromagnetic in r²SCAN, unlike the real metal; the moments lower that metal by about 10 meV per Pd atom) and fcc Pb.", "Our list of phases has no other structure of this formula, so none was compared.", "Thorium has no stable isotope, so this crystal is radioactive."], "values": {"formation_energy_eV_per_atom": -0.641, "energy_above_hull_meV_per_atom": 0, "cohesive_energy_eV_per_atom": 4.81, "band_gap_eV": 0.0, "states_at_fermi_level_per_eV_per_atom": 0.19, "unenhanced_sommerfeld_coefficient_mJ_per_K2_per_mol_of_atoms": 0.46, "density_g_per_cm3": 12.66, "volume_Å3_per_atom": 17.67, "magnetic_order": "none", "formation_energy_with_spin_orbit_eV_per_atom": -0.638, "band_gap_with_spin_orbit_eV": 0.0, "states_at_fermi_level_with_spin_orbit_per_eV_per_atom": 0.19, "dimensions_of_bonding": 3, "is_polar": false, "nearest_neighbours_Å": {"Pd–Pb": 2.91, "Pd–Pd": 2.91, "Th–Pd": 2.92}, "neighbours": {"Th": "12 Pd (8 at 2.92 and 4 at 2.94 Å) [cuboctahedron]", "Pd1": "8 Pd at 2.92 Å and 4 Th at 2.94 Å [cuboctahedron]", "Pd2": "8 Pd at 2.91 Å and 4 Pb at 2.94 Å [cuboctahedron]", "Pd3": "8 Pd (2 at 2.91, 2 at 2.92 and 4 at 2.94 Å), 2 Pb at 2.91 Å and 2 Th at 2.92 Å [cuboctahedron]", "Pb": "12 Pd (8 at 2.91 and 4 at 2.94 Å) [cuboctahedron]"}, "lowest_mixture_of_other_formulas": [{"formula": "ThPd9Pb2", "space_group": "P4/mmm", "share_of_atoms": 0.5, "formation_energy_eV_per_atom": -0.535, "structure_is_from": "Alexandria"}, {"formula": "Th2Pd9Pb", "space_group": "P4/mmm", "share_of_atoms": 0.5, "formation_energy_eV_per_atom": -0.746, "structure_is_from": "Alexandria"}], "energy_above_that_mixture_meV_per_atom": -1}, "structure": {"cell": {"a": 4.151, "c": 8.207}, "sites": [["Th", "1a", 0, 0, 0], ["Pd", "1c", 0.5, 0.5, 0], ["Pd", "1d", 0.5, 0.5, 0.5], ["Pd", "4i", 0, 0.5, 0.2508], ["Pb", "1b", 0, 0, 0.5]], "relaxed_in": "r²SCAN", "before_relaxation": {"source": "a calculated one from the Open Quantum Materials Database", "space_group": "P4/mmm", "cell": {"a": 4.17, "c": 8.272}, "sites": [["Th", "1a", 0, 0, 0], ["Pd", "1c", 0.5, 0.5, 0], ["Pd", "1d", 0.5, 0.5, 0.5], ["Pd", "4i", 0, 0.5, 0.25], ["Pb", "1b", 0, 0, 0.5]]}}, "notes_on_the_results": {"notes": ["The relaxed crystal is itself among the listed phases, one from OQMD.", "No lower state came from starting with parallel spins.", "Its electrons could fill whole bands, but these overlap the next by at least 1.31 eV."]}, "run_times": {"relaxation_and_ground_state": ["The learned potential PET-MAD, first guess at the structure, which DFT may not use (8 atoms): 26 s on 4 vCPUs (Intel Xeon).", "Our DFT code, r²SCAN single point, 5 runs (8 atoms): from 7 s (216 k-points, light settings) to 16 s (576 k-points) on 4 vCPUs, summing to 54 s.", "Our DFT code, r²SCAN relaxation (8 atoms, 294 k-points, 6 steps): 19 s on 4 vCPUs (Intel Xeon 6975P-C).", "Our DFT code, r²SCAN single point with band energies (8 atoms, 294 k-points, bands at 160 k-points): 23 s on 4 vCPUs (Intel Xeon 6975P-C).", "Our DFT code, r²SCAN single point with density of states (8 atoms, 128 k-points, 1,024-point k-mesh for the density of states): 15 s on 4 vCPUs (Intel Xeon 6975P-C).", "Our DFT code, r²SCAN+SOC single point with density of states (8 atoms, 128 k-points, 1,024-point k-mesh for the density of states): 34 s on 4 vCPUs (AMD EPYC 9R45).", "Together these used 11 vCPU-minutes."]}}